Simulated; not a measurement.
{"formula": "Zr5Sn3Te", "space_group": "P6_3/mcm", "property": "relaxed structure and formation energy", "method": {"name": "r²SCAN", "program": "dft", "known_error": "On alloys and other crystals with few anions or none in our tests, it missed measured formation enthalpies by 0.05 eV per atom and volumes by 1.5% on average. Its competing phases and elements may have used any of our builds. Put on one zero, their energies agreed within 0.13 meV per atom in nine of ten, but about one magnetic run in fifty ended in another state."}, "notes": ["A learned potential took the relaxation's first steps, and DFT finished it. No distortion of lower symmetry was looked for, except any that an order of spins or orbitals brings, so the crystal may be unstable against one.", "The values with spin–orbit coupling rest on a further run, with no atom moved. All the others leave it out.", "The hull is built from a list of measured and predicted phases of these elements, in the same method. Most of those were relaxed by a learned potential and then loosely by DFT, which in a few left the potential's cell as it was.", "In our tests the cohesive energies of 22 transition metals missed by 0.4 eV per atom on average, and a compound carries its elements' errors in proportion.", "The states at the Fermi level are averaged over about 0.1 eV.", "A label such as Zr1 counts that element's sites, in the structure's order.", "Our list of phases has no other structure of this formula, so none was compared."], "structure": {"cell": {"a": 8.755, "c": 6.117}, "sites": [["Zr", "4d", "1/3", "2/3", 0], ["Zr", "6g", 0.2782, 0, 0.25], ["Sn", "6g", 0.6095, 0, 0.25], ["Te", "2b", 0, 0, 0]], "relaxed_in": "r²SCAN", "before_relaxation": {"source": "a guess, made by putting other elements into another crystal's structure, and relaxing or resizing it with learned potentials", "space_group": "P6_3/mcm", "cell": {"a": 8.752, "c": 6.124}, "sites": [["Zr", "4d", "1/3", "2/3", 0], ["Zr", "6g", 0.277, 0, 0.25], ["Sn", "6g", 0.6084, 0, 0.25], ["Te", "2b", 0, 0, 0]]}}, "values": {"formation_energy_eV_per_atom": -0.687, "energy_above_hull_meV_per_atom": 47, "cohesive_energy_eV_per_atom": 5.19, "band_gap_eV": 0.0, "states_at_fermi_level_per_eV_per_atom": 0.32, "unenhanced_sommerfeld_coefficient_mJ_per_K2_per_mol_of_atoms": 0.75, "density_g_per_cm3": 7.69, "volume_Å3_per_atom": 22.56, "magnetic_order": "none", "formation_energy_with_spin_orbit_eV_per_atom": -0.687, "band_gap_with_spin_orbit_eV": 0.0, "states_at_fermi_level_with_spin_orbit_per_eV_per_atom": 0.32, "dimensions_of_bonding": 3, "is_polar": false, "nearest_neighbours_Å": {"Zr–Te": 2.88, "Zr–Sn": 2.9, "Zr–Zr": 3.06}, "neighbours": {"Zr1": "8 Zr (2 at 3.06 and 6 at 3.54 Å) and 6 Sn at 3.11 Å", "Zr2": "2 Te at 2.88 Å, 5 Sn (1 at 2.90, 2 at 3.05 and 2 at 3.21 Å) and 4 Zr at 3.54 Å", "Sn": "9 Zr at 2.90 to 3.21 Å", "Te": "6 Zr at 2.88 Å and 2 Te at 3.06 Å"}, "shortest_distances_of_other_pairs_Å": {"Sn–Sn": 3.61}, "lowest_mixture_of_other_formulas": [{"formula": "Zr5Sn4", "space_group": "P6_3/mcm", "share_of_atoms": 0.6, "formation_energy_eV_per_atom": -0.65, "structure_is_from": "the Materials Project"}, {"formula": "ZrTe", "space_group": "P-6m2", "share_of_atoms": 0.222, "formation_energy_eV_per_atom": -1.039, "structure_is_from": "the Materials Project"}, {"formula": "Zr5Sn3", "space_group": "P6_3/mcm", "share_of_atoms": 0.178, "formation_energy_eV_per_atom": -0.633, "structure_is_from": "the Materials Project"}], "energy_above_that_mixture_meV_per_atom": 47}, "notes_on_the_results": {"notes": ["The formation energy is relative to ω-Zr (lower in r²SCAN than its usual form), grey Sn and trigonal Te.", "The relaxed crystal is itself among the listed phases, one built by analogy with a form of Zr₅Sn₃Se.", "No lower state came from starting with parallel spins."]}, "run_times": {"relaxation_and_ground_state": ["The learned potential PET-MAD, first guess at the structure, which DFT may not use (18 atoms): 7 s on 4 vCPUs (AMD EPYC).", "r²SCAN single point, 4 runs (18 atoms): from 21 s (96 k-points, light settings) to 65 s (96 k-points, spin-polarised, light settings) on 4 vCPUs (Intel Xeon), summing to 2.9 min.", "r²SCAN single point (18 atoms, 288 k-points): 19 s on 16 vCPUs (Intel Xeon).", "r²SCAN relaxation (18 atoms, 150 k-points, 5 steps): 21 s on 16 vCPUs (Intel Xeon).", "r²SCAN single point with band energies (18 atoms, 175 k-points, bands at 78 k-points): 23 s on 16 vCPUs (Intel Xeon).", "r²SCAN single point with density of states (18 atoms, 80 k-points, 640-point k-mesh for the density of states): 18 s on 16 vCPUs (Intel Xeon).", "r²SCAN+SOC single point with density of states (18 atoms, 80 k-points, 640-point k-mesh for the density of states): 59 s on 16 vCPUs (Intel Xeon).", "Together these used 49 vCPU-minutes."]}}